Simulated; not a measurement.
{"formula": "Ba2CaCo2O6", "space_group": "R-3m", "property": "electronic permittivity and Born charges", "method": {"name": "HSE06 perturbation theory, with the ions held, on the structure from r²SCAN+U (U = 2.3 eV on Co), in its magnetic order and averaged over that order's domains", "program": "dft", "known_error": "In our tests of HSE06 on 15 magnetic insulators, beside four in which it gave no value or didn't finish, the electronic permittivity was typically 6% from the measured one, and no crystal's mean error was much over 10%, except in two compounds of Eu, whose values were 20 and 51% too high."}, "notes": ["The indices and the reflectance, at normal incidence, hold well below the gap and above the vibrations, and the polarisability is by Clausius and Mossotti's relation. A single permittivity is a mean over directions, and the single index and the reflectance follow from the mean electronic permittivity. The principal indices are listed lowest first, and the birefringence is their spread.", "Tensors have x along a and y in the plane of a and b, and a Born tensor is that of the atom at its site's listed position, with a row for each direction of the field.", "The remaining notes are on the crystal's structure and ground state.", "In our tests on oxides, the gap in r²SCAN with a U missed measured ones by 0.5 eV on average, and was about as often too wide as too narrow.", "r²SCAN+U can choose the wrong magnetic order, or give one to a crystal that really has none."], "caution": "Some of these results are doubtful; see the notes after them.", "structure": {"cell": {"a": 5.995, "c": 17.656}, "sites": [["Ba", "6c", 0, 0, 0.2106], ["Ca", "3a", 0, 0, 0], ["Co", "6c", 0, 0, 0.4187], ["O", "18h", 0.1639, 0.8361, 0.089]], "relaxed_in": "r²SCAN+U (U = 2.3 eV on Co)", "starting_structure": "a calculated one from the Alexandria database"}, "values": {"electronic_permittivity": 3.79, "refractive_index": 1.95, "principal_refractive_indices": [1.786, 2.022, 2.022], "birefringence": 0.236, "reflectance_below_the_gap": 0.103, "electronic_polarisability_Å3_per_formula_unit": 21.1, "electronic_permittivity_tensor": [[4.09, 0, 0], [0, 4.09, 0], [0, 0, 3.19]], "born_charges_e": [{"site": "Ba", "mean": 2.81, "tensor": [[2.98, 0, 0], [0, 2.98, 0], [0, 0, 2.48]]}, {"site": "Ca", "mean": 2.87, "tensor": [[2.88, 0, 0], [0, 2.88, 0], [0, 0, 2.86]]}, {"site": "Co", "mean": 2.03, "tensor": [[2.68, 0, 0], [0, 2.68, 0], [0, 0, 0.73]]}, {"site": "O", "mean": -2.09, "tensor": [[-2.79, 0.73, 0.06], [0.73, -1.94, -0.04], [-0.06, 0.03, -1.55]]}]}, "ground_state": {"method": "r²SCAN+U", "program": "dft", "energy_above_hull_meV_per_atom": 82, "magnetic_order": "antiferromagnetic"}, "notes_on_the_results": {"notes": ["The structure's stability wasn't tested in HSE06. In r²SCAN+U a vibration at Γ is imaginary, at 122i cm⁻¹."]}, "run_times": {"this_property": ["HSE06 single point (22 atoms, 12 k-points, spin-polarised): 4.2 min on 16 vCPUs (Intel Xeon).", "HSE06 DFPT permittivity and Born charges with their ground state (22 atoms, 12 k-points, further k-points of its own for the field's response, spin-polarised): 4.9 min on 32 vCPUs (Intel Xeon).", "Together these used 3.7 vCPU-hours."]}}